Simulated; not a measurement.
{"formula": "Tl3PbI5", "space_group": "P2_12_12_1", "property": "orbital make-up of the electronic states", "method": {"name": "r²SCAN+rVV10, with Löwdin's projections of the states", "program": "our DFT code", "known_error": "In our tests on 61 crystals, our DFT code and VASP agreed within 0.05 eV on a centre and 1 point on a share nine times in ten, but another choice of orbitals often changes a share by 10 to 60% of itself, and typically moves a centre by 0.1 eV, or by 0.3 for an early metal's d and 0.7 for a metal's p."}, "notes": ["Our DFT code projects the states on free atoms' orbitals, made orthogonal by Löwdin's method, and our own script averages over energy, so counts and shares are approximate.", "A shell's centre is the mean energy of the middle 80% of its filled states, over all its element's atoms, and its marks are the means around their 10% and 90% points. Its count includes its share of the bonds, so a formally empty shell has one too.", "Energies are from the valence-band top, and states are counted down to −17 eV. A shell may have gaps between its marks, so its centre is a mean and needn't be a level. Weight in a distant band can pull a mark far out, and the centre too.", "The shares of the highest filled and the lowest empty state are means over any states that are degenerate with them. Those within 0.3 eV can differ, since a flatter band nearby can outweigh that state.", "The rest of the states lies in shells that aren't named, such as most elements' outer s, or in no orbital, as between the atoms.", "These states are calculated without spin–orbit coupling, which would split I 5p, Pb 6p and Tl 6p.", "The remaining notes are on the crystal's structure and ground state.", "Without spin–orbit coupling, the gap in r²SCAN+rVV10 of a halide of Tl or Pb is typically about 10% too narrow.", "With spin–orbit coupling a gap in r²SCAN+rVV10 is usually too narrow, so it needn't be nearer the real one than the gap without."], "caution": "The crystal's structure or ground state is in some doubt; see the notes after the results.", "values": {"filled_shells": {"Tl 6s": {"electrons_per_atom": 1.9, "centre_eV": -3.89, "lower_mark_eV": -5.1, "upper_mark_eV": -0.5}, "Tl 6p": {"electrons_per_atom": 1.0, "centre_eV": null, "lower_mark_eV": null, "upper_mark_eV": -0.9}, "Pb 6s": {"electrons_per_atom": 2.0, "centre_eV": -7.04, "lower_mark_eV": -8.3, "upper_mark_eV": -2.2}, "Pb 6p": {"electrons_per_atom": 1.5, "centre_eV": null, "lower_mark_eV": null, "upper_mark_eV": -1.1}, "I 5p": {"electrons_per_atom": 5.2, "centre_eV": -1.32, "lower_mark_eV": -3.3, "upper_mark_eV": -0.3}}, "shares_within_0.3_eV_of_the_valence_band_top_percent": {"I 5p": 79, "Tl 6s": 16, "Tl 6p": 2, "Pb 6s": 2, "Pb 6p": 1, "the rest": 1}, "shares_within_0.3_eV_of_the_conduction_band_bottom_percent": {"Tl 6p": 42, "Pb 6p": 38, "I 5p": 9, "Tl 6s": 1, "the rest": 10}, "shares_of_the_highest_filled_state_percent": {"I 5p": 78, "Tl 6s": 18, "Pb 6s": 2, "Tl 6p": 1, "the rest": 1}, "shares_of_the_lowest_empty_state_percent": {"Pb 6p": 49, "Tl 6p": 36, "I 5p": 7, "Tl 6s": 1, "the rest": 8}}, "structure": {"cell": {"a": 8.891, "b": 9.638, "c": 16.125}, "sites": [["Tl", "4a", 0.059, 0.0944, 0.2877], ["Tl", "4a", 0.075, 0.1711, 0.9747], ["Tl", "4a", 0.2182, 0.7026, 0.0554], ["Pb", "4a", 0.0733, 0.5446, 0.7947], ["I", "4a", 0.0862, 0.9979, 0.5235], ["I", "4a", 0.083, 0.8537, 0.8669], ["I", "4a", 0.0955, 0.4432, 0.3912], ["I", "4a", 0.2337, 0.2118, 0.7766], ["I", "4a", 0.2284, 0.3445, 0.1472]], "relaxed_in": "r²SCAN+rVV10", "starting_structure": "a calculated one from the Materials Project"}, "ground_state": {"method": "r²SCAN+rVV10", "program": "our DFT code", "energy_above_hull_meV_per_atom": 4, "magnetic_order": "none"}, "notes_on_the_results": {"notes": ["Part of Tl 6p lies far down, among the s bands, which pull its lower mark down to −11.8 eV, and can pull its centre too, which comes out at −3.49 eV, so neither is given as a value.", "Part of Pb 6p lies far down, among the s bands, which pull its lower mark down to −10.6 eV, and can pull its centre too, which comes out at −3.00 eV, so neither is given as a value.", "The remaining notes are on the crystal's structure and ground state.", "The ground state's band edges weren't searched for again with spin–orbit coupling, so its gap with that may be too wide."]}, "run_times": {"this_property": ["Our DFT code, r²SCAN+rVV10 single point with density of states (36 atoms, 3×3×3 k-mesh, 168-point k-mesh for the density of states): 10 min on 16 vCPUs (AMD EPYC)."]}}